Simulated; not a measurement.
{"series": "Wurtzites with 2 Cd on cation sites, in a cell of 48 formula units, stress-free", "what_changes": "the host", "about": "These values are gathered from the members' own records, and the series may have further members that aren't given here. A pair of members is compared in the methods that have both. The methods disagree on it if two put it in opposite orders, each by more than any stated margin, and it's otherwise too close to tell if one is within that margin. Signs are counted likewise. A percentage is null where the mean size is within the margin. Agreement between methods doesn't show that they're right.", "quantities": [{"quantity": "the wurtzite phase's gap, in eV", "methods_and_checks": ["DFT, from structures that the learned potential PET-MAD proposed. Each semilocal functional has its own relaxations, and any other method is a single point on those of r²SCAN+rVV10. The gap counts a defect's level. The nearest checks against measurements follow. The HSE06 gap, against AlScN, AlBN, AlYN and ZnMgO films: 12% off on 13 values (mark 10%); the changes are 39% off; 7 of 8 go the right way. This missed our marks."], "members": [{"member": "ZnO", "r²SCAN+rVV10": 1.12, "r²SCAN": 1.17, "PBEsol": 0.64, "LDA": 0.72, "HSE06": 2.46}, {"member": "ZnS", "r²SCAN+rVV10": 2.7, "r²SCAN": 2.7, "PBEsol": 2.09, "LDA": 2.11, "HSE06": 3.41}], "agreement": {"margin": 0.03, "all methods": {"on_each_member's_sign": {"agree": 2, "disagree": 0}, "on_each_pair's_order": {"agree": 1, "disagree": 0}}, "r²SCAN against r²SCAN+rVV10": {"on_each_member's_sign": {"agree": 2, "disagree": 0}, "on_each_pair's_order": {"agree": 1, "disagree": 0}, "mean_difference": 0.025, "mean_absolute_difference_as_percent_of_the_mean_size": 1.3, "mean_absolute_difference_in_changes_between_members_as_percent_of_their_mean_size": 3.2}, "PBEsol against r²SCAN+rVV10": {"on_each_member's_sign": {"agree": 2, "disagree": 0}, "on_each_pair's_order": {"agree": 1, "disagree": 0}, "mean_difference": -0.545, "mean_absolute_difference_as_percent_of_the_mean_size": 28.5, "mean_absolute_difference_in_changes_between_members_as_percent_of_their_mean_size": 8.2}, "LDA against r²SCAN+rVV10": {"on_each_member's_sign": {"agree": 2, "disagree": 0}, "on_each_pair's_order": {"agree": 1, "disagree": 0}, "mean_difference": -0.495, "mean_absolute_difference_as_percent_of_the_mean_size": 25.9, "mean_absolute_difference_in_changes_between_members_as_percent_of_their_mean_size": 12.0}, "HSE06 against r²SCAN+rVV10": {"on_each_member's_sign": {"agree": 2, "disagree": 0}, "on_each_pair's_order": {"agree": 1, "disagree": 0}, "mean_difference": 1.02, "mean_absolute_difference_as_percent_of_the_mean_size": 53.7, "mean_absolute_difference_in_changes_between_members_as_percent_of_their_mean_size": 39.9}}}, {"quantity": "the barrier to uniform reversal by the layered hexagonal structure, in meV per formula unit", "methods_and_checks": ["DFT, from structures that the learned potential PET-MAD proposed. Each semilocal functional has its own relaxations, and any other method is a single point on those of r²SCAN+rVV10. A barrier is its top over the starting state, so it leaves out the larger climb from any lower structure on the way. Barriers have no measured values. The nearest checks against measurements follow, for r²SCAN+rVV10. The steepest slope of a uniform reversal's energy against its polarisation, in stress-free cells, against alloy films' coercive fields: 4.0 times as large on 9 values (mark 50%). This missed our marks. In clamped AlScN it's 6 times. Films switch by nuclei and moving walls. That slope's relative changes, against those of coercive fields: the changes are 39% off; 12 of 14 go the right way. This met our marks."], "members": [{"member": "ZnO", "r²SCAN+rVV10": 106.9, "r²SCAN": 118.1, "PBEsol": 120.7, "LDA": 123.3, "HSE06": 131.0}, {"member": "ZnS", "r²SCAN+rVV10": 342.1, "r²SCAN": 340.7, "PBEsol": 334.8, "LDA": 354.7, "HSE06": 329.6}], "agreement": {"margin": 2.0, "all methods": {"on_each_member's_sign": {"agree": 2, "disagree": 0}, "on_each_pair's_order": {"agree": 1, "disagree": 0}}, "r²SCAN against r²SCAN+rVV10": {"on_each_member's_sign": {"agree": 2, "disagree": 0}, "on_each_pair's_order": {"agree": 1, "disagree": 0}, "mean_difference": 4.9, "mean_absolute_difference_as_percent_of_the_mean_size": 2.8, "mean_absolute_difference_in_changes_between_members_as_percent_of_their_mean_size": 5.4}, "PBEsol against r²SCAN+rVV10": {"on_each_member's_sign": {"agree": 2, "disagree": 0}, "on_each_pair's_order": {"agree": 1, "disagree": 0}, "mean_difference": 3.25, "mean_absolute_difference_as_percent_of_the_mean_size": 4.7, "mean_absolute_difference_in_changes_between_members_as_percent_of_their_mean_size": 9.0}, "LDA against r²SCAN+rVV10": {"on_each_member's_sign": {"agree": 2, "disagree": 0}, "on_each_pair's_order": {"agree": 1, "disagree": 0}, "mean_difference": 14.5, "mean_absolute_difference_as_percent_of_the_mean_size": 6.5, "mean_absolute_difference_in_changes_between_members_as_percent_of_their_mean_size": 1.6}, "HSE06 against r²SCAN+rVV10": {"on_each_member's_sign": {"agree": 2, "disagree": 0}, "on_each_pair's_order": {"agree": 1, "disagree": 0}, "mean_difference": 5.8, "mean_absolute_difference_as_percent_of_the_mean_size": 8.2, "mean_absolute_difference_in_changes_between_members_as_percent_of_their_mean_size": 15.6}}}, {"quantity": "the barrier on the lowest free path found, in meV per formula unit", "methods_and_checks": ["DFT, from structures that the learned potential PET-MAD proposed. Each semilocal functional has its own relaxations, and any other method is a single point on those of r²SCAN+rVV10. A barrier is its top over the starting state, so it leaves out the larger climb from any lower structure on the way. On a free path the rows of atoms needn't reverse in step, so its barrier depends on the cell's size. The main method is r²SCAN+rVV10. The other methods have only the saddle that is highest in the main one. Barriers have no measured values. The nearest checks against measurements follow, for r²SCAN+rVV10. The steepest slope of a uniform reversal's energy against its polarisation, in stress-free cells, against alloy films' coercive fields: 4.0 times as large on 9 values (mark 50%). This missed our marks. In clamped AlScN it's 6 times. Films switch by nuclei and moving walls. That slope's relative changes, against those of coercive fields: the changes are 39% off; 12 of 14 go the right way. This met our marks."], "members": [{"member": "ZnO", "r²SCAN+rVV10": 64.5, "r²SCAN": 58.9, "PBEsol": 56.7, "LDA": 64.3, "HSE06": 51.7}, {"member": "ZnS", "r²SCAN+rVV10": 85.6, "r²SCAN": 78.4, "PBEsol": 78.5, "LDA": 87.7, "HSE06": 71.2}], "agreement": {"margin": 2.0, "all methods": {"on_each_member's_sign": {"agree": 2, "disagree": 0}, "on_each_pair's_order": {"agree": 1, "disagree": 0}}, "r²SCAN against r²SCAN+rVV10": {"on_each_member's_sign": {"agree": 2, "disagree": 0}, "on_each_pair's_order": {"agree": 1, "disagree": 0}, "mean_difference": -6.4, "mean_absolute_difference_as_percent_of_the_mean_size": 8.5, "mean_absolute_difference_in_changes_between_members_as_percent_of_their_mean_size": 7.6}, "PBEsol against r²SCAN+rVV10": {"on_each_member's_sign": {"agree": 2, "disagree": 0}, "on_each_pair's_order": {"agree": 1, "disagree": 0}, "mean_difference": -7.45, "mean_absolute_difference_as_percent_of_the_mean_size": 9.9, "mean_absolute_difference_in_changes_between_members_as_percent_of_their_mean_size": 3.3}, "LDA against r²SCAN+rVV10": {"on_each_member's_sign": {"agree": 2, "disagree": 0}, "on_each_pair's_order": {"agree": 1, "disagree": 0}, "mean_difference": 0.95, "mean_absolute_difference_as_percent_of_the_mean_size": 1.5, "mean_absolute_difference_in_changes_between_members_as_percent_of_their_mean_size": 10.9}, "HSE06 against r²SCAN+rVV10": {"on_each_member's_sign": {"agree": 2, "disagree": 0}, "on_each_pair's_order": {"agree": 1, "disagree": 0}, "mean_difference": -13.6, "mean_absolute_difference_as_percent_of_the_mean_size": 18.1, "mean_absolute_difference_in_changes_between_members_as_percent_of_their_mean_size": 7.6}}}, {"quantity": "the polarisation that reverses by the layered hexagonal structure, in μC/cm²", "methods_and_checks": ["DFT, from structures that the learned potential PET-MAD proposed. Each semilocal functional has its own relaxations, and any other method is a single point on those of r²SCAN+rVV10. The nearest checks against measurements follow, for r²SCAN+rVV10. The polarisation, against the remanent one of AlScN, AlBN, AlYN, AlGdN, GaScN and ZnMgO films: 7% off on 15 values (mark 10%); the changes are 37% off; 6 of 6 go the right way. This met our marks."], "members": [{"member": "ZnO", "r²SCAN+rVV10": 84.5, "r²SCAN": 83.9, "PBEsol": 84.8, "LDA": 87.4}, {"member": "ZnS", "r²SCAN+rVV10": 63.7, "r²SCAN": 63.0, "PBEsol": 63.9, "LDA": 65.6}], "agreement": {"margin": 0.3, "all methods": {"on_each_member's_sign": {"agree": 2, "disagree": 0}, "on_each_pair's_order": {"agree": 1, "disagree": 0}}, "r²SCAN against r²SCAN+rVV10": {"on_each_member's_sign": {"agree": 2, "disagree": 0}, "on_each_pair's_order": {"agree": 1, "disagree": 0}, "mean_difference": -0.65, "mean_absolute_difference_as_percent_of_the_mean_size": 0.9, "mean_absolute_difference_in_changes_between_members_as_percent_of_their_mean_size": 0.5}, "PBEsol against r²SCAN+rVV10": {"on_each_member's_sign": {"agree": 2, "disagree": 0}, "on_each_pair's_order": {"agree": 1, "disagree": 0}, "mean_difference": 0.25, "mean_absolute_difference_as_percent_of_the_mean_size": 0.3, "mean_absolute_difference_in_changes_between_members_as_percent_of_their_mean_size": 0.5}, "LDA against r²SCAN+rVV10": {"on_each_member's_sign": {"agree": 2, "disagree": 0}, "on_each_pair's_order": {"agree": 1, "disagree": 0}, "mean_difference": 2.4, "mean_absolute_difference_as_percent_of_the_mean_size": 3.2, "mean_absolute_difference_in_changes_between_members_as_percent_of_their_mean_size": 4.8}}}]}